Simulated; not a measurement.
{"formula": "Cs4TlAg3F12", "space_group": "Im-3m", "property": "band gap", "method": {"name": "HSE06, without phonons or spin–orbit coupling, but for the values that name the coupling", "program": "dft", "known_error": "In our tests HSE06 closed several narrow gaps, of up to 0.3 eV, and an optical one of 0.75 eV. A zero can also be false where the real crystal has a lower symmetry."}, "notes": ["The calculation keeps the crystal's symmetry, so it could miss a gap that needs orbitals or charges to order, or atoms to pair."], "caution": "The crystal's structure or ground state is in some doubt; see the notes after the results.", "values": {"band_gap_eV": 0.0, "band_gap_with_spin_orbit_eV": 0.0}, "structure": {"cell": {"a": 8.992}, "sites": [["Cs", "8c", 0.25, 0.25, 0.25], ["Tl", "2a", 0, 0, 0], ["Ag", "6b", 0, 0.5, 0.5], ["F", "12d", 0.25, 0, 0.5], ["F", "12e", 0.2404, 0, 0]], "relaxed_in": "r²SCAN", "starting_structure": "a calculated one from the Alexandria database"}, "ground_state": {"method": "r²SCAN", "program": "dft", "energy_above_hull_meV_per_atom": 5, "band_gap_eV": 0.0, "band_gap_with_spin_orbit_eV": 0.0, "magnetic_order": "none"}, "notes_on_the_results": {"notes": ["When HSE06 is made self-consistent with spin–orbit coupling, there is still no gap.", "The remaining notes are on the crystal's structure and ground state.", "The ground state's Fermi level lies about 0.7 eV below a gap of about 1.5 eV, with 2 holes between them for every 20 atoms.", "By the formula's charges, there are holes on its Ag or its anions, which r²SCAN may spread too far. So the real crystal may have moments or a gap, as most other salts with such holes do in our calculations."]}, "run_times": {"this_property": ["HSE06 single point with band energies (20 atoms, 4×4×4 k-mesh, bands at 1 k-point): 37 s on 16 vCPUs (Intel Xeon).", "HSE06 single point (20 atoms, 4×4×4 k-mesh): 29 s on 16 vCPUs (Intel Xeon).", "r²SCAN+SOC single point with band energies (20 atoms, 5×5×5 k-mesh, with a search for the band edges over many further k-points): 13 s on 16 vCPUs (Intel Xeon).", "HSE06+SOC single point (20 atoms, 4×4×4 k-mesh): 1.9 min on 32 vCPUs (AMD EPYC).", "Together these used 81 vCPU-minutes."]}}